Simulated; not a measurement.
{"material": "amorphous La₅₃Ti₄₇ oxide", "nominal_atomic_percent": {"La": 19.38, "O": 63.44, "Ti": 17.18}, "how_its_cells_were_made": "The learned potential PET-MAD-S 1.6 cooled 6 melts of about 101 atoms (starting temperature 3600 to 4000 K) at 79 to 250 K/ps, with its pressure corrected to DFT's, to 45% of their starting temperature, and then to 300 K in a few ps. VASP, in r²SCAN+rVV10 without spin, then relaxed each glass's atoms and volume at 0 K. Springs kept the hot anions from pairing. So fast a quench leaves more disorder than a real glass has, and the composition may really crystallise or unmix.", "cell": "Number 2 of 6. One cell's values scatter about the glass's.", "atoms_in_the_cell": {"La": 20, "O": 66, "Ti": 18}, "structure": {"method": "A learned potential's quench, last relaxed in r²SCAN+rVV10 by our DFT code.", "cubic_cell_side_angstrom": 11.381, "positions_angstrom": {"La": [[9.93, 4.1, 3.07], [0.82, 5.01, 11.12], [10.82, 8.57, 10.28], [10.42, 0.69, 4.37], [3.67, 1.37, 11.12], [1.32, 6.85, 2.82], [9.04, 10.92, 7.73], [2.31, 3.17, 3.02], [6.92, 5.47, 5.12], [4.65, 0.08, 7.59], [1.57, 9.68, 5.06], [3.08, 8.33, 11.23], [7.28, 7.12, 1.75], [7.12, 10.03, 4.57], [10.7, 4.5, 6.84], [3.37, 3.84, 8.31], [6.9, 2.32, 9.46], [7.85, 11.22, 1.06], [0.1, 1.84, 9.63], [6.29, 3.09, 2.23]], "O": [[2.06, 3.28, 10.14], [6.84, 3.03, 4.7], [5.95, 9.54, 6.59], [5.46, 5.43, 1.95], [4.63, 4.42, 5.77], [6.83, 11.14, 9.08], [5.24, 0.56, 5.29], [7.55, 6.19, 9.37], [7.78, 7.56, 4.16], [4.71, 6.0, 8.02], [2.62, 7.6, 4.69], [0.97, 2.85, 7.35], [9.04, 1.24, 10.68], [9.16, 8.6, 6.2], [7.02, 6.99, 6.9], [4.61, 1.92, 9.16], [7.88, 4.98, 2.78], [0.58, 4.78, 2.21], [3.91, 3.39, 1.15], [5.02, 6.92, 11.13], [8.28, 4.25, 6.72], [2.73, 5.96, 0.79], [3.22, 8.21, 2.18], [1.57, 1.45, 4.75], [4.45, 2.37, 3.75], [5.73, 8.21, 8.94], [9.9, 6.44, 8.17], [10.03, 6.3, 10.99], [0.57, 8.34, 1.01], [8.69, 8.87, 8.94], [10.96, 10.76, 9.09], [8.64, 2.18, 2.03], [2.06, 5.88, 6.95], [1.31, 0.55, 0.06], [0.3, 1.84, 2.5], [8.19, 4.01, 10.82], [3.0, 0.72, 2.24], [4.51, 10.31, 10.44], [8.92, 1.89, 7.85], [9.07, 10.29, 3.11], [10.82, 3.14, 0.32], [9.83, 2.84, 5.12], [11.22, 8.4, 4.08], [8.38, 0.48, 5.6], [0.07, 0.05, 6.51], [1.96, 0.7, 8.7], [0.44, 10.51, 2.84], [3.85, 10.06, 4.13], [6.29, 1.67, 0.28], [5.87, 8.62, 2.9], [6.04, 0.19, 2.77], [6.32, 2.18, 7.04], [10.01, 5.88, 4.88], [3.5, 8.27, 7.34], [10.5, 4.15, 9.2], [0.76, 8.67, 7.18], [5.12, 4.55, 10.23], [3.53, 2.1, 6.63], [1.63, 6.77, 9.62], [9.63, 7.55, 2.43], [2.47, 5.1, 4.26], [6.99, 9.25, 0.15], [9.8, 9.83, 0.58], [1.82, 9.26, 9.4], [2.56, 10.9, 6.7], [4.95, 7.08, 5.21]], "Ti": [[9.59, 7.59, 4.51], [8.57, 7.59, 7.7], [9.19, 5.34, 9.77], [10.48, 9.19, 2.13], [4.25, 8.35, 3.64], [6.16, 9.67, 10.0], [1.74, 1.38, 6.52], [3.31, 5.98, 5.55], [1.19, 10.49, 8.2], [4.49, 0.43, 3.6], [1.21, 0.45, 1.83], [4.35, 5.16, 0.56], [1.96, 7.55, 7.97], [8.15, 2.45, 6.25], [5.19, 2.6, 5.55], [5.71, 6.23, 9.51], [5.34, 7.91, 7.04], [9.14, 2.68, 0.32]]}}, "density": {"method": "The volume that VASP's r²SCAN+rVV10 gave after the learned potential's quench.", "known_error": "It was 4% from the measured density (root mean square) in 45 oxide glasses and dense films.", "g_per_cm3": 5.29}, "thermal_conductivity": {"method": "Calculated by the harmonic theory of Allen and Feldman, in r²SCAN+rVV10 without spin, by our plane-wave PAW DFT code. That relaxed the cell's atoms again at its volume, to 0.003 eV/Å, and found its force constants by perturbation theory, at 500 eV and Γ. They were interpolated to 4×4×4 wavevectors, with the long-ranged forces of the Born charges. A mode's diffusivity sums its couplings to the others by the heat flux, and we gave that sum's delta function a Gaussian's standard deviation of 0.95 meV, which is four spacings of the lower half of the modes. The modes have Bose–Einstein statistics, and the structure is frozen at every temperature. Anharmonicity, the long free paths of sound waves, any electrons' heat and a film's interfaces are left out.", "known_error": "It usually reads low, and it failed its check on films. For about 55 bulk oxide glasses at room temperature, it gave a median 0.8 of the measured value, and 0.65 to 1.1 for eight in ten. About a quarter of those were measured as diffusivities, which we multiplied by our own heat capacities. For 19 oxide and nitride films the median was 0.8 too, but that range was 0.5 to 1.6, and it predicted the changes between one laboratory's films no better than assuming none. In–Zn and In–Ga–Zn oxides read 0.45 to 0.75, and no oxide of Hf or Zr could be checked. Other temperatures are nearly unchecked, and the cold values can be much lower still, as Si₃N₄'s was at 100 K.", "at_300_k_w_per_m_k": 0.794, "along_x_y_and_z_at_300_k_w_per_m_k": [0.776, 0.836, 0.77], "by_temperature_w_per_m_k": {"100 K": 0.405, "150 K": 0.556, "200 K": 0.664, "250 K": 0.74, "300 K": 0.794, "400 K": 0.861, "500 K": 0.899, "600 K": 0.921}}, "dielectric_response": {"method": "Perturbation theory in r²SCAN+rVV10 by our DFT code, on a shifted 2×2×2 mesh, with the ions' part from the harmonic modes at Γ. One soft mode can dominate that part in a cell.", "known_error": "These weren't themselves checked against measurements. In 356 oxide cells both constants were a median 2% above those of a method in VASP, whose static constant erred by about 25% against measured oxides. That one was 1.6 to 1.8 times too high for five of nine films with much La or Zr, and only 0.4 to 0.6 of the four highest measured constants, those of Nb₂O₅, SrTa₂O₆, LaLuO₃ and a bismuth borate.", "electronic_dielectric_constant": 4.52, "static_dielectric_constant": 24.0, "mean_born_charges_e": {"La": 4.29, "O": -2.51, "Ti": 4.45}}, "notes_on_the_results": {"remarks": ["1 of the 6 melts showed Bragg peaks at first, and ended amorphous only when cooled again, faster."]}, "run_times": ["r²SCAN+rVV10 relaxation, perturbation theory with a field and Allen–Feldman sums in our DFT code (104 atoms): 626 s on 16 vCPUs (AMD EPYC)."]}